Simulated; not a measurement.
{"material": "amorphous Hf₀.₆Be₀.₄O₁.₆ on 4H-SiC", "family": "amorphous insulators on GaN and silicon carbide", "design": {"channel": "4H-SiC", "host": "Hf", "guest": "Be", "share": 0.4, "nitrogen": 0}, "what": "band alignment of amorphous Hf₀.₆Be₀.₄O₁.₆ on 4H-SiC(0001)", "method": "The line-up is the mean of 10 stacks in r²SCAN, and the insulator's edges are the median of 6 vibrating cells in dielectric-dependent PBE0. All were quenched with the learned potential PET-MAD. The channel's edges are HSE06's, with spin–orbit coupling. The code is our DFT code, but for the channel's lattice and spin–orbit shift and the permittivity, which are VASP's. The interfaces are abrupt, with no interlayer. A stack has a gap if r²SCAN gives it over 0.3 eV at its one k-point. The others are averaged in, and the barriers are unsound if they are the majority. The optical permittivity is from r²SCAN in VASP.", "check_against_measurements": {"summary": "Barriers for holes were compared with 18 photoemission values from three groups, mostly of simple oxides on GaN. A change of insulator within one group's values was 0.63 eV off, against 1.03 eV for predicting no change, but among the metal oxides alone it was hardly better than predicting no change. Barriers for electrons failed the same check (1.6 eV off, no better than no change), and oxynitrides, the interface's own dipole and the other properties are unchecked.", "properties": {"barrier for holes": {"bar": "missed, with an error in a change of 0.63 eV, where 0.5 was allowed and predicting no change gives 1.03", "least_change_taken_as_resolved": "0.65 eV"}}, "failed": {"barrier for electrons": "an error in a change of 1.63 eV, against a bar of 0.50 and 1.60 for predicting no change"}}, "known_limit": "Against 12 measured cases on GaN and SiC, ten of this method's conduction edges were within about 0.8 eV, as often high as low. MgO's was about 3 eV too low, and that of an oxide of Al and Ti 1.5 eV too high. So a change in the barrier for electrons between insulators was no better than predicting none.", "caveats": ["By our own rule, a cell is partly crystallised if its cations' strongest Bragg peak is over half a perfect crystal's. Glassy ones have 0.15 to 0.4 of it, and some lie between.", "The hybrid's gaps of these glasses can miss those of real films by about 2 eV either way. Silica's is 9.9 eV against a measured 8.9 (Afanas'ev and Stesmans, 2000), and MgO's barriers on GaN are 2.3 eV for holes and 0.1 for electrons, against a measured 1.2 and 2.8 (Supardan and colleagues, 2019)."], "against_photoemission": "This very pair wasn't compared. In the check's HfO₂ on 4H-SiC, the insulator's conduction edge over the channel's valence edge is 0.23 eV above one group's measured value, and the barrier for holes is 0.57 eV above one group's measured value. This design may miss by another amount.", "percent_of_stacks_with_a_gap": 100.0, "channel_gap_ev": 3.137, "values": {"electron_barrier_ev": 0.969, "hole_barrier_ev": 2.216, "insulator_gap_ev": 6.321, "density_g_cm3": 7.482, "optical_permittivity": 3.76}, "standard_errors_of_sampling": {"electron_barrier_ev": 0.136, "hole_barrier_ev": 0.103, "insulator_gap_ev": 0.092, "density_g_cm3": 0.043, "optical_permittivity": 0.032}, "partly_crystallised_but_counted_with_the_rest": {"stacks": "0 of 10", "cells_of_the_glass": "0 of 6"}, "definitions": "The barrier for holes is the channel's valence edge less the insulator's, and that for electrons is the insulator's conduction edge less the channel's. By our own rule, the glass's valence edge passes over one filled level for every 20 anions, which in oxides usually puts it 0.2 to 0.7 eV under the highest, and with nitrogen can put it further. Its conduction edge passes over up to as many empty levels that are spread over fewer than ten atoms.", "run_times": ["r²SCAN and HSE06 on the channel's crystal in our DFT code (8 atoms): 8 s on 16 vCPUs (Intel Xeon).", "melt, quench and vibrations of the glass with PET-MAD, 6 runs (112 atoms): 1,056 to 1,323 s each on 4 vCPUs (Intel Xeon).", "r²SCAN relaxation of the glass in our DFT code, 6 runs (112 atoms): 329 to 565 s each on 16 vCPUs (Intel Xeon).", "levels of the glass in our DFT code, once with HSE06 and twice with dielectric-dependent PBE0, 6 runs (112 atoms): 555 to 1,049 s each on 16 vCPUs (Intel Xeon).", "melt and quench of the insulator on the channel with PET-MAD, 10 runs (284 atoms): 1,128 to 2,516 s each on 16 vCPUs (AMD EPYC).", "r²SCAN relaxation of the stack in our DFT code, 10 runs (380 atoms): 295 to 687 s each on 16 vCPUs (Intel Xeon)."]}